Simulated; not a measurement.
{"material": "amorphous SiO₂/largely crystalline HfO₂ with an oxide layer of 75% Lu and 25% Be", "family": "dipole layers between amorphous silica and largely crystalline hafnia", "design": {"dopant": "Lu", "codopant": "Be", "share": 25}, "added_cations_1e14_per_cm2": {"Be": 1.81, "Lu": 5.44}, "method": "Learned potentials made this structure. NEP89 quenched the two films, and PET-MAD relaxed them, and then, with every mass set to 25 u, melted the middle of the stack at 5000 K, held it at 3200 K for 4.5 ps, cooled it to 1400 K in 9 ps and then to 100 K, and relaxed it. r²SCAN at 500 eV (PAW, Γ point, dipole correction) then relaxed it for up to 12 steps, towards 0.12 eV/Å. Atoms tagged 0 stayed where the potentials put them, and those tagged 2 moved as one body. The undoped stacks' and crystalline oxides' values were calculated beforehand in the DFT code, with the same PAW files. A threshold shift is the vacuum step of a blank, which is the same stack with a layer of HfO₂, less this stack's.", "check_against_measurements": "This method missed its check: for six elements, differences between mean shifts were 0.32 V off, where 0.25 was allowed and predicting no change gives 0.44. That supports a large change's direction, and not its size. The other quantities are unchecked. No measured shift was compared for Be. No measured shift was compared for Lu.", "limits": "There is no silicon channel, gate metal or fixed charge, and the layer was put at the interface by hand. The potentials have no explicit long-range electrostatics. PET-MAD's energies favour large dipoles more than r²SCAN's do, so it probably exaggerates differences between layers. The slab's free faces can set its gap. The melt's height is fixed by an assumed volume for each oxide, which the added thickness mostly repeats.", "note": "This is one small glass. Its step scatters from glass to glass by 0.6 to 1.2 V, depending on the layer, so only the mean of many is a prediction. A state's shares are as the DFT code divides it among the atoms, and another division would give other shares.", "zero_of_the_shifts": "The blank only adds HfO₂ to HfO₂, which should shift nothing, yet its vacuum step lies 0.26 ± 0.05 V from that of the stack with no layer, for an unknown cause. So the zero of these shifts is unsure by about that much, and those from the blank were mostly more negative than the measured ones. This layer's mean shift is negative from the blank and positive from the stack with no layer, so the calculation doesn't show which way it moves a threshold.", "threshold_shift_of_all_cells_V": {"mean": -0.246, "standard_error": 0.077, "cells": 128, "mean_from_the_stack_with_no_layer": 0.019}, "r2SCAN": {"vacuum_step_hafnia_less_silica_eV": -3.484, "slab_gap_eV": 2.745, "highest_filled_state_shares": {"Si": 0.03, "O": 0.93, "Hf": 0.0, "Lu": 0.04, "Be": 0.0}, "lowest_empty_state_shares": {"Si": 0.0, "O": 0.39, "Hf": 0.61, "Lu": 0.0, "Be": 0.0}, "threshold_shift_V": 1.652, "largest_force_left_eV_per_angstrom": 0.081, "dopants": {"Be": {"effective_coordination_number": 2.86, "oxygen_bond_angstrom": 1.568, "share_of_its_oxygens_on_Si": 0.33, "share_of_its_oxygens_on_Hf": 0.5}, "Lu": {"effective_coordination_number": 4.65, "oxygen_bond_angstrom": 2.178, "share_of_its_oxygens_on_Si": 0.68, "share_of_its_oxygens_on_Hf": 0.36}}, "Si_O_Si_bridges": 36, "oxygens_on_one_Si": 24, "O_O_bonds": 0}, "structure_from_the_learned_potentials": {"cell_angstrom": [10.5, 10.5, 29.0], "elements": "Si O O O O Si O Si O O O O O O O O Si O O O O Si Si O Si Si Si Si O O O O O O O O O Si O O O Si Si O O O Si O Si Si Si Si O O Si O O O O O O O Si Si O O Si Si O Si O O Hf O O O Hf O O Hf O Hf Hf Hf O O O Hf Hf Hf O O O O O O O O O O O Hf O Hf Hf O O O Hf Hf O Hf O Hf O O O O O Hf Hf O O O O O Hf O O O O Hf Hf O Hf O O O O O O O Hf Hf Lu O O O O Lu O Be O O Lu O Lu O O O Lu Be Lu", "tags": "1111100110011010000000000111011101111111110010011001101101101011000000012121111111212112121212121221222211211111112122222122211122122111222212221111111111111111111", "positions_angstrom": [[8.337, 10.105, 11.738], [5.778, 3.794, 11.488], [8.113, 0.992, 10.936], [1.276, 7.472, 11.84], [4.17, 0.058, 10.53], [8.188, 0.898, 6.941], [1.486, 5.811, 5.292], [5.307, 3.185, 12.925], [7.082, 9.732, 12.68], [5.612, 6.841, 7.289], [10.018, 4.666, 8.552], [7.989, 3.332, 9.936], [6.815, 9.559, 15.909], [2.063, 1.444, 7.912], [8.672, 9.023, 10.557], [3.98, 1.221, 5.964], [5.26, 0.381, 6.534], [0.76, 6.857, 7.608], [5.217, 0.581, 8.135], [10.128, 4.132, 6.045], [8.543, 2.496, 7.268], [6.962, 6.324, 8.088], [1.515, 7.2, 6.202], [6.756, 0.891, 6.129], [4.861, 9.972, 9.243], [1.311, 5.953, 11.399], [9.097, 2.16, 10.331], [9.127, 5.409, 12.741], [9.312, 0.175, 5.967], [5.062, 1.593, 12.855], [8.002, 1.561, 13.976], [2.51, 5.057, 12.043], [3.102, 7.544, 6.415], [8.041, 3.222, 16.083], [6.385, 3.714, 14.107], [1.976, 2.513, 12.911], [6.254, 9.352, 9.796], [10.24, 7.938, 16.654], [1.488, 0.318, 10.308], [10.115, 1.621, 9.163], [6.55, 5.487, 9.462], [2.702, 9.315, 14.684], [1.259, 4.335, 6.006], [4.125, 8.691, 8.55], [1.585, 5.776, 9.83], [7.865, 5.227, 7.222], [2.407, 1.551, 6.282], [5.24, 1.398, 15.403], [4.886, 1.536, 16.903], [0.943, 5.465, 8.429], [9.067, 4.085, 7.301], [7.729, 9.146, 9.233], [7.827, 5.287, 11.797], [0.387, 9.993, 7.832], [7.833, 3.054, 14.494], [9.012, 4.11, 13.891], [1.448, 0.438, 5.586], [9.969, 2.666, 11.561], [9.689, 10.164, 12.663], [7.754, 7.709, 8.52], [1.589, 4.847, 14.445], [8.077, 10.421, 8.286], [7.041, 4.462, 10.634], [2.428, 4.028, 13.276], [0.643, 8.482, 5.649], [5.111, 9.277, 6.21], [0.287, 9.986, 6.208], [4.492, 8.036, 7.093], [2.027, 2.975, 5.548], [0.948, 0.635, 8.833], [1.867, 4.512, 7.509], [10.426, 5.206, 11.818], [8.517, 9.764, 22.169], [5.954, 6.747, 15.567], [4.636, 9.757, 23.655], [6.227, 2.774, 19.816], [10.23, 1.015, 19.573], [10.139, 9.041, 15.508], [9.112, 4.429, 17.942], [2.108, 6.268, 17.792], [2.345, 9.911, 16.196], [5.122, 8.142, 19.503], [0.682, 1.003, 23.266], [2.44, 9.698, 18.373], [7.402, 1.015, 21.886], [8.91, 6.311, 20.084], [0.878, 6.314, 19.503], [5.934, 1.01, 23.28], [5.994, 0.035, 14.105], [3.274, 6.248, 22.175], [0.175, 2.271, 15.306], [1.827, 9.75, 23.694], [9.005, 8.215, 17.726], [4.636, 6.252, 23.657], [5.559, 6.302, 19.943], [1.829, 6.248, 23.694], [9.155, 0.764, 17.785], [7.082, 6.264, 23.708], [1.832, 2.749, 23.693], [3.407, 7.824, 18.448], [4.686, 4.508, 21.692], [0.684, 8.001, 23.27], [4.682, 1.005, 21.694], [0.684, 4.501, 23.269], [2.355, 2.963, 18.434], [6.366, 1.331, 17.736], [4.639, 2.76, 23.649], [6.261, 8.157, 17.852], [7.625, 3.071, 18.145], [10.05, 8.007, 19.614], [0.901, 9.746, 19.745], [5.148, 1.048, 19.714], [1.156, 4.343, 17.62], [10.185, 4.633, 19.576], [9.929, 1.015, 21.682], [3.636, 2.611, 19.991], [9.934, 8.009, 21.687], [4.687, 8.0, 21.697], [9.887, 9.764, 23.64], [5.933, 4.51, 23.282], [8.52, 6.264, 22.175], [6.296, 9.915, 19.601], [7.404, 8.012, 21.889], [7.082, 2.762, 23.702], [7.079, 9.762, 23.699], [8.846, 9.739, 19.951], [5.082, 4.466, 19.553], [1.381, 1.105, 18.05], [2.156, 1.0, 21.878], [9.888, 6.259, 23.648], [8.805, 2.684, 19.898], [8.518, 2.765, 22.171], [3.272, 9.751, 22.176], [4.091, 0.511, 17.929], [7.509, 9.799, 17.889], [4.016, 2.892, 17.126], [9.931, 4.512, 21.686], [2.16, 7.999, 21.885], [7.404, 4.517, 21.891], [2.156, 4.5, 21.88], [0.829, 2.861, 19.81], [9.89, 2.76, 23.642], [5.935, 8.008, 23.284], [3.272, 2.752, 22.171], [0.297, 0.497, 16.262], [9.305, 6.732, 13.608], [3.182, 5.917, 16.139], [6.147, 4.405, 17.792], [3.682, 9.825, 20.054], [2.82, 0.666, 11.864], [0.973, 8.243, 17.752], [6.276, 8.015, 16.247], [3.267, 4.936, 18.858], [2.101, 7.774, 14.57], [10.207, 4.3, 15.916], [0.207, 6.431, 16.338], [5.139, 4.973, 15.808], [1.748, 10.177, 13.632], [4.047, 3.963, 13.717], [4.246, 9.519, 14.217], [0.165, 8.347, 13.316], [2.233, 6.25, 14.946], [10.372, 1.652, 13.22]]}, "structure_after_r2SCAN": {"cell_angstrom": [10.5, 10.5, 29.0], "elements": "Si O O O O Si O Si O O O O O O O O Si O O O O Si Si O Si Si Si Si O O O O O O O O O Si O O O Si Si O O O Si O Si Si Si Si O O Si O O O O O O O Si Si O O Si Si O Si O O Hf O O O Hf O O Hf O Hf Hf Hf O O O Hf Hf Hf O O O O O O O O O O O Hf O Hf Hf O O O Hf Hf O Hf O Hf O O O O O Hf Hf O O O O O Hf O O O O Hf Hf O Hf O O O O O O O Hf Hf Lu O O O O Lu O Be O O Lu O Lu O O O Lu Be Lu", "tags": "1111100110011010000000000111011101111111110010011001101101101011000000012121111111212112121212121221222211211111112122222122211122122111222212221111111111111111111", "positions_angstrom": [[8.586, 10.146, 11.681], [5.988, 3.942, 11.546], [8.275, 1.062, 10.976], [1.545, 7.576, 11.784], [4.215, 0.101, 10.537], [8.188, 0.898, 6.941], [1.486, 5.811, 5.292], [5.582, 3.275, 12.952], [7.411, 9.748, 12.707], [5.612, 6.841, 7.289], [10.018, 4.666, 8.552], [8.065, 3.376, 9.922], [7.246, 9.711, 15.872], [2.063, 1.444, 7.912], [8.774, 9.065, 10.489], [3.98, 1.221, 5.964], [5.26, 0.381, 6.534], [0.76, 6.857, 7.608], [5.217, 0.581, 8.135], [10.128, 4.132, 6.045], [8.543, 2.496, 7.268], [6.962, 6.324, 8.088], [1.515, 7.2, 6.202], [6.756, 0.891, 6.129], [4.861, 9.972, 9.243], [1.577, 6.048, 11.361], [9.196, 2.237, 10.299], [9.392, 5.545, 12.707], [9.312, 0.175, 5.967], [5.454, 1.68, 12.848], [8.335, 1.733, 13.941], [2.827, 5.205, 12.001], [3.102, 7.544, 6.415], [8.406, 3.367, 16.066], [6.669, 3.838, 14.128], [2.155, 2.681, 12.825], [6.266, 9.364, 9.814], [10.69, 8.111, 16.627], [1.477, 0.307, 10.309], [10.159, 1.657, 9.126], [6.619, 5.54, 9.497], [3.068, 9.414, 14.642], [1.259, 4.335, 6.006], [4.125, 8.691, 8.55], [1.676, 5.777, 9.793], [7.865, 5.227, 7.222], [2.407, 1.551, 6.282], [5.645, 1.52, 15.366], [5.354, 1.714, 16.864], [0.943, 5.465, 8.429], [9.067, 4.085, 7.301], [7.735, 9.148, 9.223], [8.113, 5.376, 11.739], [0.387, 9.993, 7.832], [8.14, 3.213, 14.489], [9.294, 4.269, 13.877], [1.448, 0.438, 5.586], [10.108, 2.803, 11.478], [9.977, 10.261, 12.561], [7.754, 7.709, 8.52], [1.915, 4.985, 14.418], [8.077, 10.421, 8.286], [7.217, 4.561, 10.637], [2.702, 4.154, 13.215], [0.643, 8.482, 5.649], [5.111, 9.277, 6.21], [0.287, 9.986, 6.208], [4.492, 8.036, 7.093], [2.027, 2.975, 5.548], [0.948, 0.635, 8.833], [1.867, 4.512, 7.509], [10.749, 5.279, 11.904], [9.094, 9.958, 22.124], [6.414, 6.895, 15.55], [5.213, 9.951, 23.61], [6.735, 2.966, 19.774], [10.735, 1.184, 19.511], [10.552, 9.208, 15.479], [9.57, 4.616, 17.89], [2.57, 6.457, 17.733], [2.795, 10.037, 16.16], [5.611, 8.333, 19.43], [1.259, 1.197, 23.221], [2.934, 9.874, 18.317], [7.979, 1.209, 21.841], [9.43, 6.499, 20.046], [1.374, 6.5, 19.455], [6.51, 1.204, 23.235], [6.295, 0.145, 14.015], [3.851, 6.442, 22.13], [0.528, 2.43, 15.241], [2.404, 9.944, 23.649], [9.466, 8.386, 17.708], [5.213, 6.446, 23.612], [5.941, 6.484, 19.901], [2.406, 6.442, 23.649], [9.648, 0.89, 17.736], [7.658, 6.458, 23.663], [2.408, 2.943, 23.648], [3.882, 8.008, 18.39], [5.263, 4.702, 21.647], [1.261, 8.195, 23.226], [5.259, 1.199, 21.649], [1.26, 4.694, 23.224], [2.825, 3.155, 18.394], [6.834, 1.528, 17.679], [5.216, 2.954, 23.604], [6.748, 8.307, 17.807], [8.086, 3.278, 18.114], [10.553, 8.198, 19.565], [1.433, 9.94, 19.701], [5.666, 1.226, 19.654], [1.596, 4.514, 17.593], [10.691, 4.806, 19.5], [10.506, 1.209, 21.637], [4.151, 2.81, 19.947], [10.51, 8.203, 21.642], [5.263, 8.194, 21.652], [10.463, 9.958, 23.595], [6.51, 4.704, 23.237], [9.096, 6.458, 22.13], [6.824, 10.107, 19.521], [7.981, 8.206, 21.844], [7.659, 2.955, 23.657], [7.656, 9.955, 23.654], [9.405, 9.936, 19.967], [5.536, 4.633, 19.488], [1.86, 1.3, 17.988], [2.732, 1.194, 21.833], [10.465, 6.452, 23.603], [9.33, 2.874, 19.852], [9.094, 2.958, 22.126], [3.849, 9.945, 22.132], [4.566, 0.688, 17.886], [7.972, 9.983, 17.762], [4.522, 3.089, 17.115], [10.508, 4.706, 21.641], [2.737, 8.193, 21.84], [7.981, 4.711, 21.846], [2.733, 4.694, 21.835], [1.353, 3.047, 19.791], [10.467, 2.954, 23.597], [6.512, 8.202, 23.239], [3.849, 2.946, 22.126], [0.801, 0.668, 16.18], [9.558, 6.89, 13.553], [3.592, 6.065, 16.064], [6.622, 4.625, 17.767], [4.214, 10.012, 20.009], [2.835, 0.778, 11.76], [1.427, 8.43, 17.716], [6.743, 8.172, 16.208], [3.722, 5.116, 18.798], [2.451, 7.89, 14.524], [10.614, 4.46, 15.841], [0.659, 6.602, 16.315], [5.559, 5.139, 15.782], [2.061, 10.288, 13.654], [4.294, 3.998, 13.708], [4.608, 9.591, 14.198], [0.468, 8.471, 13.279], [2.598, 6.375, 14.893], [10.5, 1.808, 13.147]]}, "run_times": ["melt and quench of 2 cells with the learned potential PET-MAD, 64 runs (163 atoms): 2,660 to 5,688 s each on 4 vCPUs (AMD EPYC, Intel Xeon).", "r²SCAN relaxation, 128 runs (163 atoms): 134 to 571 s each on 16 vCPUs (AMD EPYC, Intel Xeon).", "HSE06 single point, 4 runs (163 atoms): 427 to 854 s each on 16 vCPUs (AMD EPYC, Intel Xeon)."]}